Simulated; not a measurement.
{"material": "amorphous SiO₂/largely crystalline HfO₂ with an oxide layer of 50% P and 50% Yb, at 3.6×10¹⁴ cations/cm²", "family": "thinner and thicker dipole layers between amorphous silica and largely crystalline hafnia", "design": {"dopant": "P", "codopant": "Yb", "share": 50, "cations": 4}, "added_cations_1e14_per_cm2": {"P": 1.81, "Yb": 1.81}, "method": "Learned potentials made this structure. NEP89 quenched the two films, and PET-MAD relaxed them, and then, with every mass set to 25 u, melted the middle of the stack at 5000 K, held it at 3200 K for 4.5 ps, cooled it to 1400 K in 9 ps and then to 100 K, and relaxed it. r²SCAN in VASP at 420 eV (PAW, Γ point, dipole correction) then relaxed it for up to 12 steps, towards 0.12 eV/Å. Atoms tagged 0 stayed where the potentials put them, and those tagged 2 moved as one body. A threshold shift is the vacuum step of a blank, which is the same stack with a layer of HfO₂, less this stack's. The learned potential is poor for open 4f shells, so it melted Lu in place of Yb, and only the DFT relaxation tells the two apart. There Yb is trivalent, with its 4f electrons held in the core, so their levels are left out of the gap. In trials with P alone, at eight cations a cell, no chain of bonds joined the silica to the hafnia in 3 of 16 cells. The shift of such a cell is that of two separate faces with the oxide between them, and not of a bonded gate stack. Our DFT code has no PAW file of Eu, Gd or Yb with 4f in the core, so VASP calculated these cells. The undoped ones are our DFT code's. The blank's layer has as many cations as this one. What HSE06 adds to the blank is taken from a blank with eight. No cell was tested for whether bonds still join the silica to the hafnia.", "check_against_measurements": "At this dose the method failed its check. With La, Al and Y, mean shifts from the blank were 0.165 V off, where predicting no shift gives 0.166, though the three came out in the measured order. From the stack with no layer, which wasn't the check's zero, they were 0.05 V off. The measured values were interpolated or scaled from other doses, and the other elements and quantities are unchecked at this one. No measured shift was compared for P. No measured shift was compared for Yb.", "limits": "There is no silicon channel, gate metal or fixed charge, and the layer was put at the interface by hand. The potentials have no explicit long-range electrostatics. PET-MAD's energies favour large dipoles more than r²SCAN's do, so it probably exaggerates differences between layers. The slab's free faces can set its gap. The melt's height is fixed by an assumed volume for each oxide, which the added thickness mostly repeats.", "note": "This is one small glass. Its step scatters from glass to glass by 0.6 to 1.2 V, depending on the layer, so only the mean of many is a prediction. A state's shares are of its weight inside VASP's PAW spheres, and another division would give other shares.", "zero_of_the_shifts": "The blank only adds HfO₂ to HfO₂, which should shift nothing, yet its vacuum step lies 0.21 ± 0.05 V from that of the stack with no layer, for an unknown cause. So the zero of these shifts is unsure by about that much, and those from the blank were mostly more negative than the measured ones. This layer's mean shift is negative from the blank and positive from the stack with no layer, so the calculation doesn't show which way it moves a threshold.", "threshold_shift_of_all_cells_V": {"mean": -0.205, "standard_error": 0.078, "cells": 126, "mean_from_the_stack_with_no_layer": 0.014}, "r2SCAN": {"vacuum_step_hafnia_less_silica_eV": 0.057, "slab_gap_eV": 3.829, "highest_filled_state_shares": {"O": 0.96, "Si": 0.0, "Hf": 0.04, "P": 0.0, "Yb": 0.0}, "lowest_empty_state_shares": {"O": 0.48, "Si": 0.5, "Hf": 0.01, "P": 0.0, "Yb": 0.01}, "threshold_shift_V": -1.653, "largest_force_left_eV_per_angstrom": 0.086, "dopants": {"P": {"effective_coordination_number": 3.95, "oxygen_bond_angstrom": 1.532, "share_of_its_oxygens_on_Si": 0.0, "share_of_its_oxygens_on_Hf": 1.0}, "Yb": {"effective_coordination_number": 4.32, "oxygen_bond_angstrom": 2.145, "share_of_its_oxygens_on_Si": 0.67, "share_of_its_oxygens_on_Hf": 0.67}}, "Si_O_Si_bridges": 43, "oxygens_on_one_Si": 9, "O_O_bonds": 0}, "structure_from_the_learned_potentials": {"cell_angstrom": [10.5, 10.5, 28.0], "elements": "O O Si O O O O O O Si Si O Si Si Si O O O Si O O O Si O O O Si Si O O Si O O O Si O Si O O Si O O O O O Si O Si O Si Si O O Si Si Si O O O O O Si O O O O Si Si O O O O Hf O O Hf Hf O O Hf O O O Hf O O O O O O O O O Hf O O O Hf Hf O O Hf O Hf O O Hf O Hf O Hf O O O Hf O Hf Hf O O O O O Hf Hf O Hf Hf Hf Hf O O O O O O Hf O O O O Hf O O O O P Yb O P Yb O O O O O", "tags": "011110111000001011111011111000010110111000100010011000110110111011010101211221211111222112112222112221111222212121111222221121121111112211222222111111111111", "positions_angstrom": [[4.499, 5.243, 8.029], [1.76, 2.467, 9.846], [7.162, 4.5, 11.428], [4.911, 7.421, 13.934], [2.25, 7.652, 10.988], [5.368, 9.921, 7.859], [6.917, 4.564, 13.011], [9.054, 0.463, 10.287], [10.318, 6.951, 10.284], [0.792, 3.009, 8.679], [7.914, 2.068, 6.405], [8.447, 5.785, 8.538], [2.76, 0.124, 5.665], [0.438, 2.083, 5.895], [8.759, 6.686, 9.904], [2.792, 8.955, 5.251], [2.488, 3.155, 12.206], [8.116, 8.25, 10.003], [0.89, 6.98, 11.524], [8.993, 9.113, 12.28], [5.29, 10.114, 14.215], [0.823, 3.657, 5.51], [3.702, 8.281, 10.693], [5.899, 1.34, 9.775], [6.974, 10.403, 11.515], [7.756, 2.705, 11.106], [1.534, 2.076, 11.432], [3.788, 9.513, 8.052], [1.086, 4.467, 7.961], [6.609, 2.054, 5.4], [2.963, 7.455, 6.082], [4.678, 7.086, 10.083], [4.731, 3.863, 5.775], [5.489, 2.081, 12.269], [4.649, 5.498, 9.663], [4.02, 1.155, 5.246], [2.686, 4.722, 11.895], [0.437, 7.687, 12.896], [4.3, 8.978, 12.013], [8.201, 5.135, 7.081], [9.337, 1.757, 5.652], [6.716, 5.608, 6.512], [10.406, 2.311, 11.722], [8.079, 3.522, 7.109], [2.84, 0.066, 7.284], [6.01, 0.874, 8.274], [5.946, 4.706, 10.361], [5.057, 2.26, 5.932], [9.622, 5.495, 6.311], [9.288, 2.065, 10.589], [6.446, 1.408, 11.26], [3.342, 8.028, 7.559], [1.396, 0.926, 5.204], [5.08, 5.308, 6.5], [9.618, 8.385, 13.589], [4.127, 6.099, 14.459], [7.493, 1.018, 7.596], [1.142, 3.402, 14.731], [3.696, 5.167, 13.112], [1.676, 6.366, 6.099], [3.37, 4.882, 10.435], [4.369, 8.925, 13.632], [9.766, 2.96, 9.335], [4.261, 6.503, 5.701], [3.541, 9.492, 9.64], [8.265, 5.618, 11.054], [0.707, 5.04, 6.448], [8.303, 9.618, 10.961], [0.707, 1.94, 7.477], [1.873, 0.656, 12.018], [5.08, 1.998, 7.545], [2.899, 9.088, 14.357], [9.085, 4.536, 21.257], [5.57, 10.352, 19.1], [4.375, 1.751, 17.244], [3.833, 1.949, 22.362], [7.333, 1.95, 22.364], [6.617, 7.389, 18.432], [5.582, 5.898, 22.737], [5.542, 0.484, 15.971], [5.445, 4.798, 18.947], [9.404, 6.9, 18.299], [0.588, 9.005, 16.901], [0.244, 2.878, 18.831], [0.329, 8.672, 20.981], [9.086, 3.094, 22.786], [3.833, 8.672, 20.978], [6.735, 7.103, 15.957], [3.544, 9.884, 16.872], [3.837, 5.95, 20.778], [6.775, 2.332, 18.329], [9.591, 1.438, 18.111], [7.327, 8.671, 20.979], [9.078, 9.784, 21.264], [7.331, 5.952, 20.778], [9.078, 0.65, 22.736], [3.635, 4.231, 17.034], [7.564, 5.638, 14.865], [5.581, 9.788, 21.267], [7.338, 3.422, 20.97], [2.082, 3.091, 22.78], [9.784, 0.344, 16.294], [3.396, 1.86, 14.764], [5.715, 3.543, 17.238], [2.044, 7.13, 18.141], [0.333, 5.952, 20.777], [5.586, 4.538, 21.255], [5.582, 0.653, 22.743], [0.33, 7.195, 22.367], [9.115, 9.606, 19.128], [3.832, 7.196, 22.367], [2.049, 1.932, 18.366], [9.077, 8.34, 22.791], [7.361, 4.805, 16.843], [0.223, 8.298, 18.728], [5.298, 5.091, 15.025], [7.882, 5.755, 18.585], [0.331, 1.949, 22.36], [2.081, 5.896, 22.733], [3.835, 3.42, 20.968], [2.081, 0.649, 22.734], [0.329, 0.701, 20.777], [2.838, 6.546, 15.288], [7.502, 0.557, 18.635], [7.328, 7.196, 22.368], [7.687, 0.323, 16.583], [3.459, 5.61, 18.545], [2.081, 9.783, 21.262], [2.534, 8.207, 16.483], [3.543, 0.423, 18.647], [4.468, 7.19, 17.231], [9.168, 4.256, 19.183], [1.97, 4.49, 19.192], [2.028, 9.696, 19.202], [3.839, 0.701, 20.779], [2.081, 8.339, 22.789], [2.434, 2.606, 16.421], [9.385, 4.641, 15.036], [7.329, 0.702, 20.78], [0.333, 3.421, 20.966], [5.578, 8.343, 22.796], [2.085, 4.535, 21.255], [9.082, 5.898, 22.735], [5.584, 3.096, 22.781], [1.258, 5.442, 11.894], [9.464, 2.174, 15.33], [5.94, 7.715, 17.111], [4.865, 3.177, 13.876], [0.37, 3.634, 16.927], [10.285, 3.472, 15.439], [1.873, 0.394, 14.092], [10.079, 9.651, 14.532], [8.647, 7.21, 14.153], [1.168, 1.005, 16.002], [6.065, 2.433, 15.449], [5.919, 9.173, 16.803]]}, "structure_after_r2SCAN": {"cell_angstrom": [10.5, 10.5, 28.0], "elements": "O O Si O O O O O O Si Si O Si Si Si O O O Si O O O Si O O O Si Si O O Si O O O Si O Si O O Si O O O O O Si O Si O Si Si O O Si Si Si O O O O O Si O O O O Si Si O O O O Hf O O Hf Hf O O Hf O O O Hf O O O O O O O O O Hf O O O Hf Hf O O Hf O Hf O O Hf O Hf O Hf O O O Hf O Hf Hf O O O O O Hf Hf O Hf Hf Hf Hf O O O O O O Hf O O O O Hf O O O O P Yb O P Yb O O O O O", "tags": "011110111000001011111011111000010110111000100010011000110110111011010101211221211111222112112222112221111222212121111222221121121111112211222222111111111111", "positions_angstrom": [[4.499, 5.243, 8.029], [1.757, 2.412, 9.825], [7.225, 4.408, 11.394], [4.988, 7.158, 13.868], [2.286, 7.512, 10.887], [5.368, 9.921, 7.859], [7.039, 4.402, 12.972], [9.146, 0.356, 10.357], [10.375, 6.814, 10.208], [0.792, 3.009, 8.679], [7.914, 2.068, 6.405], [8.447, 5.785, 8.538], [2.76, 0.124, 5.665], [0.438, 2.083, 5.895], [8.795, 6.628, 9.902], [2.792, 8.955, 5.251], [2.571, 2.963, 12.169], [8.182, 8.186, 9.982], [0.951, 6.803, 11.433], [8.909, 8.89, 12.326], [5.382, 9.801, 14.199], [0.823, 3.657, 5.51], [3.73, 8.178, 10.652], [5.899, 1.31, 9.775], [7.009, 10.317, 11.464], [7.794, 2.596, 11.072], [1.56, 1.933, 11.405], [3.788, 9.513, 8.052], [1.086, 4.467, 7.961], [6.609, 2.054, 5.4], [2.963, 7.455, 6.082], [4.727, 7.002, 10.054], [4.731, 3.863, 5.775], [5.532, 1.968, 12.266], [4.704, 5.416, 9.658], [4.02, 1.155, 5.246], [2.755, 4.531, 11.846], [0.462, 7.505, 12.786], [4.32, 8.805, 12.001], [8.201, 5.135, 7.081], [9.337, 1.757, 5.652], [6.716, 5.608, 6.512], [10.452, 2.244, 11.724], [8.079, 3.522, 7.109], [2.84, 0.066, 7.284], [6.01, 0.874, 8.274], [6.019, 4.628, 10.313], [5.057, 2.26, 5.932], [9.622, 5.495, 6.311], [9.335, 1.976, 10.598], [6.489, 1.323, 11.246], [3.342, 8.028, 7.559], [1.396, 0.926, 5.204], [5.08, 5.308, 6.5], [9.633, 8.092, 13.554], [4.232, 5.824, 14.405], [7.493, 1.018, 7.596], [1.18, 2.935, 14.65], [3.758, 4.942, 13.057], [1.676, 6.366, 6.099], [3.45, 4.735, 10.401], [4.414, 8.66, 13.611], [9.77, 2.903, 9.341], [4.261, 6.503, 5.701], [3.571, 9.434, 9.643], [8.312, 5.545, 11.034], [0.707, 5.04, 6.448], [8.349, 9.511, 10.99], [0.707, 1.94, 7.477], [1.849, 0.478, 11.932], [5.08, 1.998, 7.545], [2.938, 8.795, 14.312], [9.158, 4.04, 21.15], [5.634, 9.897, 19.005], [4.401, 1.343, 17.211], [3.906, 1.453, 22.256], [7.406, 1.454, 22.258], [6.703, 6.942, 18.379], [5.655, 5.402, 22.631], [5.612, 0.079, 15.974], [5.502, 4.327, 18.871], [9.469, 6.424, 18.202], [0.664, 8.558, 16.846], [0.302, 2.436, 18.759], [0.402, 8.177, 20.874], [9.159, 2.598, 22.68], [3.906, 8.176, 20.871], [6.816, 6.692, 15.914], [3.681, 9.483, 16.802], [3.91, 5.454, 20.672], [6.816, 1.833, 18.218], [9.634, 1.004, 18.082], [7.4, 8.175, 20.873], [9.15, 9.289, 21.157], [7.404, 5.456, 20.672], [9.151, 0.154, 22.63], [3.699, 3.812, 16.909], [7.66, 5.268, 14.829], [5.654, 9.292, 21.16], [7.41, 2.926, 20.864], [2.155, 2.596, 22.674], [9.847, -0.075, 16.29], [3.385, 1.45, 14.716], [5.782, 3.096, 17.192], [2.117, 6.678, 18.07], [0.406, 5.457, 20.671], [5.658, 4.042, 21.149], [5.655, 0.157, 22.636], [0.403, 6.699, 22.26], [9.191, 9.123, 19.022], [3.904, 6.7, 22.26], [2.098, 1.481, 18.337], [9.15, 7.844, 22.685], [7.399, 4.372, 16.777], [0.292, 7.8, 18.645], [5.364, 4.771, 14.94], [7.941, 5.296, 18.512], [0.404, 1.453, 22.254], [2.154, 5.4, 22.627], [3.908, 2.924, 20.862], [2.154, 0.154, 22.627], [0.402, 0.205, 20.671], [2.93, 6.245, 15.236], [7.566, 0.072, 18.565], [7.401, 6.7, 22.261], [7.77, -0.101, 16.511], [3.518, 5.164, 18.449], [2.154, 9.288, 21.155], [2.617, 7.84, 16.466], [3.602, -0.009, 18.589], [4.556, 6.791, 17.187], [9.22, 3.794, 19.094], [2.06, 4.03, 19.092], [2.134, 9.212, 19.095], [3.912, 0.205, 20.673], [2.154, 7.843, 22.683], [2.49, 2.163, 16.404], [9.449, 4.209, 14.998], [7.402, 0.206, 20.674], [0.406, 2.926, 20.86], [5.651, 7.847, 22.689], [2.158, 4.04, 21.149], [9.154, 5.402, 22.629], [5.657, 2.6, 22.675], [1.33, 5.266, 11.803], [9.523, 1.738, 15.29], [6.029, 7.304, 17.07], [4.773, 2.851, 13.915], [0.444, 3.184, 16.862], [10.342, 3.033, 15.383], [1.815, 0.059, 14.012], [10.141, 9.326, 14.505], [8.74, 6.861, 14.111], [1.225, 0.578, 15.99], [6.047, 2.045, 15.396], [6.042, 8.756, 16.756]]}, "run_times": ["melt and quench of 2 cells with the learned potential PET-MAD, 64 runs (156 atoms): 1,892 to 5,159 s each on 4 vCPUs (AMD EPYC, Intel Xeon).", "r²SCAN relaxation in VASP, 128 runs (156 atoms): 728 to 9,802 s each on 16 vCPUs (AMD EPYC, Intel Xeon).", "HSE06 single point in VASP, 4 runs (156 atoms): 1,035 to 1,265 s each on 16 vCPUs (AMD EPYC, Intel Xeon)."]}